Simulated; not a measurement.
{"formula": "CaRh2O4", "space_group": "Pnma", "property": "effective masses", "method": {"name": "r²SCAN without spin–orbit coupling or phonons, as the bare bands' conductivity masses, averaged over each edge's carriers at 300 K", "program": "The DFT code and BoltzTraP2 26.3.1"}, "notes": ["A carrier's mass is the harmonic mean over directions.", "The distance to the next band is the least at one k-point, among the states within 0.1 eV of the edge.", "Coordinates of k are in the reciprocal axes of the conventional cell.", "The remaining notes are on the crystal's structure and ground state.", "In our tests on compounds of Rh, Ir, Pd, Pt or Au with oxygen or a halogen, the gap in r²SCAN was typically 30 to 50% narrower than HSE06's, which may itself be too wide."], "caution": "Some of these results are doubtful; see the notes after them.", "structure": {"cell": {"a": 9.027, "b": 3.116, "c": 10.775}, "sites": [["Ca", "4c", 0.2348, 0.25, 0.161], ["Rh", "4c", 0.0529, 0.25, 0.3838], ["Rh", "4c", 0.0911, 0.25, 0.9019], ["O", "4c", 0.0878, 0.25, 0.5733], ["O", "4c", 0.307, 0.25, 0.8323], ["O", "4c", 0.3818, 0.25, 0.5275], ["O", "4c", 0.4597, 0.25, 0.2888]], "relaxed_in": "r²SCAN", "starting_structure": "a measured one from the Crystallography Open Database"}, "values": {"electron_mass_mₑ": 1.1, "electron_masses_by_direction_mₑ": {"along a": 1.1, "along c": 1.1, "along b": 1.3}, "electron_density_of_states_mass_mₑ": 1.1, "effective_density_of_conduction_states_at_300_K_per_cm3": 2.9e+19, "conduction_bottom_at": "Γ", "distance_to_the_next_conduction_band_eV": 0.4, "hole_mass_mₑ": 7.7, "hole_masses_by_direction_mₑ": {"along b": 4.2, "along c": 10, "along a": 19}, "hole_density_of_states_mass_mₑ": 9.1, "effective_density_of_valence_states_at_300_K_per_cm3": 6.9e+20, "valence_top_at": "near k = (0.33, 0, 0)", "distance_to_the_next_valence_band_eV": 0.0}, "ground_state": {"method": "r²SCAN", "program": "dft", "energy_above_hull_meV_per_atom": 0, "magnetic_order": "none"}, "notes_on_the_results": {"notes": ["The valence band comes within 0.02 eV of its top at Γ too.", "The gap of these bands, 1.22 eV, is well under HSE06's with spin–orbit coupling, 2.76, but HSE06 can overstate the gaps of such compounds, so either may be the nearer."], "on_the_method": {"known_error": "We have no test on bands as narrow as its holes', whose masses depend strongly on the functional, and whose real carriers often hop as small polarons."}}, "run_times": {"this_property": ["r²SCAN single point with band energies, 6 runs (28 atoms, 40 k-points): from 11 s (bands at 33 k-points) to 35 s (bands at 320 k-points) on 16 vCPUs, summing to 2.4 min.", "BoltzTraP2, band interpolation and Boltzmann transport (28 atoms, 10 bands, 403 irreducible k-points): 12 s on 4 vCPUs (AMD EPYC).", "Together these used 40 vCPU-minutes."]}}